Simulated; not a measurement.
{"property": "XPS core-level shifts at a defect", "host": "zinc-blende CdTe", "formula": "CdTe", "space_group": "F-43m", "defect": "Hg on a site of Cd", "symbol": "Hg_Cd(0)", "charge": 0, "series": ["Core-level shifts of the host's atoms around a guest on a site of Cd in zinc-blende CdTe"], "method": "Every value is calculated by DFT, and not measured, in the plane-wave PAW program VASP 6.6.1. The cell has 216 sites, on a lattice from r²SCAN in our DFT code, with one mean-value k-point, a cutoff of 320 eV and the PAW files Cd, Hg and Te_GW. The start is the lowest state of this charge in an earlier search of many sites, shapes and spins, in r²SCAN and HSE06. Its relaxation is in the meta-GGA r²SCAN, as a closed shell. That state's bonds, charges and core levels are used to choose at most three atoms, within 5.5 Å of the defect. On that structure, r²SCAN, the screened hybrid HSE06 and the GGA PBEsol give each one's binding energy as the difference of two total energies (ΔSCF), without and with a whole core hole. Its electron leaves the cell, the valence electrons relax, and the atoms and the other core electrons are held. The hole has no spin, and there is no spin–orbit coupling. Such an energy holds a constant of the PAW file, so only its shift is given, from a reference in the same supercell. Our own code aligns each cell with the perfect one by its far atoms' core levels, and takes out the potential of a charged defect's images, as Kumagai and Oba's point charges (Phys. Rev. B 89, 195205) in the crystal's calculated static permittivity. Bader charges are from critic2, with the smooth valence density summed in the whole density's basins, so they can differ from all-electron ones. The warm-ups start from neutral atoms' density, which in a charged cell draws a harmless warning from VASP's mixer (BRMIX).", "definitions": "A positive shift is to a higher binding energy. It's that between two peaks of one sample, with one Fermi level, in the limit of few defects. A defect that moves the Fermi level also moves all the peaks together, which isn't counted. A charged defect's own potential is counted, with no screening by free carriers or by a nearby defect of the other sign. The initial-state part is from the Kohn–Sham core level in the ground state, and the screening part is the rest, which is negative where the electrons screen the hole better than at the reference. The final state is the one that an SCF with a closed shell reached, and there are no satellites, widths or intensities. Few atoms lie beside a dilute defect, so a shift doesn't show that its peak could be seen. A small v is a vacancy.", "lab_check": "This method missed its lab check, whose mark was a mean miss of 25%. On 36 shifts of a host's atom with one or two known bonds changed, r²SCAN's mean miss was 0.63 eV, or 56% of the measured shifts' mean size (59% in HSE06 and 52% in PBEsol). Of the 34 that were measured at 0.3 eV or more, it gave 33 the right sign and 1 almost no shift, but it gave the smaller shift of Si–H in silicon the wrong sign. All are lines of O, C, Si, Ge or As, so no metal's line was checked, and none was measured at a lone defect in a bulk crystal. They are of the same bond at a surface, at an interface or in a film, where its strain, screening and charge differ. Our shift was too large in 13 of the 14 where our defect was charged (mostly O–H), and too small in 15 of the 22 where it was neutral. On 6 shifts between two forms of a guest, mostly in heavily doped or implanted samples, r²SCAN's mean miss was 2.55 eV (89%), with every sign right. Most of that miss is from two shifts in SiO₂ between forms of opposite charge, which it made about 2.5 times too large.", "known_error": "In our tests in r²SCAN, a cell about twice as large moved 35 shifts at 16 charged defects by a mean 0.02 eV (1.5% of their mean size) and at most 0.08, and 12 shifts at 6 neutral ones by a mean 0.04 eV (6%) and at most 0.15, at a deep defect in silicon. A cutoff of 600 eV with harder PAW files for the light elements moved 20 shifts by a mean 0.01 eV (0.7%). Like atoms' core levels in the perfect cells differ by up to 0.04 eV, and mostly by under 0.01, so a shift of under 0.1 eV means little. Searching 47 defects again, with three times the random moves, found a state that was over 0.1 eV lower at 5 of their 154 stable charges (3%), all in oxides.", "notes": ["Hg's own line isn't given, as this defect is the reference for Hg's other forms in this crystal."], "lines": [{"line": "Te 3d", "atom": "Te3", "which": "the Te whose bonds the defect changes most, or one of several such, which is on or near a site of its own, 2.8 Å from the nearest part of the defect", "neighbours_in_r²SCAN": "3 Cd at 2.84 Å and 1 Hg at 2.85 Å", "Bader_charge_in_r²SCAN_e": -0.49, "against": "the line of Te in the perfect crystal", "shift_eV": {"r²SCAN": 0.0, "HSE06": 0.0, "PBEsol": 0.0}, "agreement_between_methods": "The three methods agree that it's within 0.1 eV of zero. They span 0.00 eV.", "parts_in_r²SCAN_eV": {"initial_state": 0.09, "screening": -0.09}, "alignment_and_images_included_in_r²SCAN_eV": 0.0, "reference_sites_in_r²SCAN": [{"neighbours": "4 Cd at 2.84 Å", "Bader_charge_e": -0.6}]}, {"line": "Cd 3d", "atom": "Cd9", "which": "of the Cd at and around the defect, the one with the largest initial-state shift, which is on or near a site of its own, 4.6 Å from the nearest part of the defect", "neighbours_in_r²SCAN": "4 Te at 2.84 Å", "Bader_charge_in_r²SCAN_e": 0.59, "against": "the line of Cd in the perfect crystal", "shift_eV": {"r²SCAN": -0.01, "HSE06": -0.01, "PBEsol": -0.01}, "agreement_between_methods": "The three methods agree that it's within 0.1 eV of zero. They span 0.00 eV.", "parts_in_r²SCAN_eV": {"initial_state": 0.0, "screening": -0.01}, "alignment_and_images_included_in_r²SCAN_eV": 0.0, "reference_sites_in_r²SCAN": [{"neighbours": "4 Te at 2.84 Å", "Bader_charge_e": 0.6}]}], "structure_in_r²SCAN": {"shape": "One Hg lies on a 4-fold site of Cd, with 4 Te at 2.85 Å.", "largest_force_eV_per_Å": 0.01, "triplet_above_the_closed_shell_at_this_structure_and_k_point_eV": 1.64, "nearest_and_most_shifted_atoms": {"columns": "atom, x, y and z (Å from the defect's middle), Bader charge (e), and initial-state shift (eV; Cd 3d and Te 3d) from its own site in the perfect crystal, or for one of the defect's own atoms from its reference", "rows": ["Hg1 0.000 0.000 0.000 +0.18 –", "Te2 -1.642 -1.644 1.643 -0.49 +0.08", "Te3 -1.642 1.644 -1.643 -0.49 +0.09", "Te4 1.644 1.643 1.643 -0.49 +0.08", "Te5 1.642 -1.644 -1.644 -0.49 +0.08", "Cd6 -3.278 0.004 3.275 +0.59 +0.00", "Cd7 0.003 -3.277 3.277 +0.59 +0.00", "Cd8 -3.276 -3.279 -0.003 +0.59 +0.00", "Cd9 3.277 -3.279 0.000 +0.59 +0.00", "Cd10 3.278 3.278 -0.002 +0.59 +0.00", "Cd11 3.280 -0.001 3.277 +0.59 +0.00", "Cd12 3.277 0.002 -3.279 +0.59 +0.00", "Cd13 -3.279 -0.001 -3.277 +0.59 +0.00", "Cd14 -0.001 3.279 3.278 +0.59 +0.00", "Cd15 -3.279 3.279 0.000 +0.59 +0.00", "Cd16 0.003 3.280 -3.279 +0.59 +0.00", "Te17 1.641 4.918 -1.640 -0.59 +0.00"]}, "primitive_cell_Å": ["3.2787 -3.2787 0.0000", "-3.2787 0.0000 -3.2787", "3.2787 3.2787 0.0000"], "supercell_matrix": [[-3, -6, -3], [-3, 0, 3], [-3, 0, -3]], "nearest_image_Å": 19.7}, "run_times": ["r²SCAN relaxation in VASP, with core levels and a triplet's single point (216 atoms): 2,666 s on 16 vCPUs (AMD EPYC).", "r²SCAN relaxation of the perfect cell in VASP, with core levels (216 atoms): 1,719 s on 16 vCPUs (AMD EPYC).", "r²SCAN single point in VASP, and its Bader charges in critic2, 2 runs (216 atoms): 1,402 to 2,111 s each on 16 vCPUs (AMD EPYC, Intel Xeon).", "r²SCAN single points without a core hole and with each, in VASP, from a semilocal warm-up, 3 runs (216 atoms): 1,744 to 4,147 s each on 16 vCPUs (AMD EPYC, Intel Xeon).", "HSE06 single point without a core hole, in VASP, from a semilocal warm-up, 2 runs (216 atoms): 4,938 to 5,432 s each on 16 vCPUs (AMD EPYC, Intel Xeon).", "HSE06 single point with a core hole, in VASP, from a semilocal warm-up, 4 runs (216 atoms): 3,989 to 8,454 s each on 16 vCPUs (AMD EPYC).", "PBEsol single points without a core hole and with each, in VASP, from a semilocal warm-up, 3 runs (216 atoms): 1,318 to 2,117 s each on 16 vCPUs (AMD EPYC, Intel Xeon).", "PBEsol single point without a core hole, in VASP, from a semilocal warm-up (216 atoms): 646 s on 16 vCPUs (Intel Xeon)."]}